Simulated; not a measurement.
{"formula": "Ba2(HF2)(PF6)F2", "space_group": "P-1", "property": "electric field gradients and quadrupole couplings", "method": {"name": "r²SCAN", "program": "dft", "known_error": "In our tests on 74 crystals, 83 quadrupole couplings of various elements lay typically 10% from the measured ones, and within 25% four times in five, though small ones can be far off."}, "notes": ["The gradients are for atoms at rest. Vzz is the tensor's principal value of largest size. A coupling is the size of eQVzz/h, for the isotope's tabulated quadrupole moment Q (Stone, IAEA, INDC(NDS)-0833, 2021). A site's number counts its element's sites in the structure's order.", "Our tests had no ²H.", "The remaining notes are on the crystal's structure and ground state.", "The gap of a halide in r²SCAN is typically 25 to 35% too narrow, by our tests."], "values": {"sites": {"Ba": {"Vzz_1e21_V_per_m2": -9.36, "asymmetry": 0.38, "Vzz_axis": "at 20° to its shortest bond (to F)", "isotope": "137Ba", "quadrupole_coupling_size_MHz": 53.4, "highest_NQR_line_MHz": 27.3}, "P": {"Vzz_1e21_V_per_m2": 0.53, "asymmetry": 0.42}, "H": {"Vzz_1e21_V_per_m2": 0.84, "asymmetry": 0.14, "isotope": "2H", "quadrupole_coupling_size_MHz": 0.058, "highest_NQR_line_MHz": 0.046}, "F1": {"Vzz_1e21_V_per_m2": 19.1, "asymmetry": 0.1}, "F2": {"Vzz_1e21_V_per_m2": 19.3, "asymmetry": 0.07}, "F3": {"Vzz_1e21_V_per_m2": -1.16, "asymmetry": 0.09}, "F4": {"Vzz_1e21_V_per_m2": 19.2, "asymmetry": 0.09}, "F5": {"Vzz_1e21_V_per_m2": 10.2, "asymmetry": 0.26}}}, "structure": {"cell": {"a": 4.728, "b": 4.947, "c": 9.007, "alpha": 86.96, "beta": 77.38, "gamma": 81.25}, "sites": [["Ba", "2i", 0.3225, 0.5435, 0.3049], ["P", "1a", 0, 0, 0], ["H", "1f", 0.5, 0, 0.5], ["F", "2i", 0.0991, 0.085, 0.1494], ["F", "2i", 0.1648, 0.2344, 0.9011], ["F", "2i", 0.2059, 0.525, 0.5962], ["F", "2i", 0.2975, 0.7809, 0.9598], ["F", "2i", 0.4079, 0.0234, 0.3926]], "relaxed_in": "r²SCAN", "starting_structure": "a calculated one from the Open Quantum Materials Database"}, "ground_state": {"method": "r²SCAN", "program": "dft", "energy_above_hull_meV_per_atom": 20, "magnetic_order": "none"}, "run_times": {"this_property": ["r²SCAN single point with electric field gradients (14 atoms, 192 k-points): 11 s on 16 vCPUs (Intel Xeon)."]}}